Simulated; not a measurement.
{"formula": "SmOs2B2", "space_group": "Fddd", "property": "relaxed structure and formation energy", "method": {"name": "r²SCAN", "program": "our DFT code", "known_error": "On compounds of trivalent lanthanides with 4f in the core in our tests, it missed measured volumes by 1.5% and five formation enthalpies by 0.1 eV per atom on average. Its competing phases and elements may have used one too. Put on one zero, their energies agreed within 0.13 meV per atom in nine of ten, but about one magnetic run in fifty ended in another state."}, "notes": ["A learned potential took the relaxation's first steps, and DFT finished it. No distortion of lower symmetry was looked for, except any that an order of spins or orbitals brings, so the crystal may be unstable against one.", "The values with spin–orbit coupling rest on a further run, with no atom moved. All the others leave it out. The coupling's change in the states at the Fermi level is from a coarse mesh of k-points, which in our tests left it up to 0.06 per eV per atom off.", "The hull is built from a list of measured and predicted phases of these elements, in the same method. Most of those were relaxed by a learned potential and then loosely by DFT, which in a few left the potential's cell as it was.", "The states at the Fermi level are averaged over about 0.1 eV.", "Our list of phases has no other structure of this formula, so none was compared.", "Sm is calculated as trivalent, with its 4f electrons held in the core, so their moment and levels are left out. Its PAW file is pslibrary's, regenerated with an added f projector that was set by agreement with VASP.", "Holding 4f in the core leaves false steps in formation energy from one lanthanide to the next. The energy above the hull mostly cancels these steps. A frozen 4f shell overstates the lanthanides' contraction. In our r²SCAN tests against measured cells, insulators' volumes were typically 2% too large with Pr or Nd and 1 to 2% too small with Dy to Tm, against 0.5% too large with Y, La or Lu.", "Its values with spin–orbit coupling are our DFT code's without it, plus the changes that VASP finds in r²SCAN, since our DFT code can't add it with our PAW files that hold 4f electrons in the core."], "values": {"formation_energy_eV_per_atom": -0.531, "energy_above_hull_meV_per_atom": 0, "band_gap_eV": 0.0, "states_at_fermi_level_per_eV_per_atom": 0.31, "unenhanced_sommerfeld_coefficient_mJ_per_K2_per_mol_of_atoms": 0.74, "density_g_per_cm3": 12.36, "volume_Å3_per_atom": 14.85, "magnetic_order_without_4f_moments": "none", "formation_energy_with_spin_orbit_eV_per_atom": -0.53, "band_gap_with_spin_orbit_eV": 0.0, "states_at_fermi_level_with_spin_orbit_per_eV_per_atom": 0.32, "dimensions_of_bonding": 3, "is_polar": false, "nearest_neighbours_Å": {"Os–B": 2.08, "Sm–B": 2.82}, "neighbours": {"Sm": "6 B (2 at 2.82 and 4 at 3.03 Å), 4 Os at 3.02 Å and 4 Sm at 3.74 Å [6 more Os at 3.59 Å]", "Os": "4 B (2 at 2.08 and 2 at 2.17 Å), 3 Os (1 at 2.72 and 2 at 2.81 Å) and 2 Sm at 3.02 Å [OsB₄ tetrahedron, angles 97 to 123°]", "B": "4 Os (2 at 2.08 and 2 at 2.17 Å) and 3 Sm (1 at 2.82 and 2 at 3.03 Å)"}, "lowest_mixture_of_other_formulas": [{"formula": "Sm2Os3B5", "space_group": "C2", "share_of_atoms": 0.8, "formation_energy_eV_per_atom": -0.57, "structure_is_from": "OQMD"}, {"formula": "SmOs2", "space_group": "P6_3/mmc", "share_of_atoms": 0.12, "formation_energy_eV_per_atom": -0.228, "structure_is_from": "the Materials Project"}, {"formula": "Os", "share_of_atoms": 0.08}], "energy_above_that_mixture_meV_per_atom": -48}, "structure": {"origin_choice": 2, "cell": {"a": 6.643, "b": 9.031, "c": 9.901}, "sites": [["Sm", "8a", 0.125, 0.125, 0.125], ["Os", "16g", 0.125, 0.125, 0.4874], ["B", "16f", 0.125, 0.4374, 0.125]], "relaxed_in": "r²SCAN", "before_relaxation": {"source": "a calculated one from the Materials Project", "space_group": "Fddd", "origin_choice": 2, "cell": {"a": 6.642, "b": 9.038, "c": 9.934}, "sites": [["Sm", "8a", 0.125, 0.125, 0.125], ["Os", "16g", 0.125, 0.125, 0.4874], ["B", "16f", 0.125, 0.4377, 0.125]]}}, "notes_on_the_results": {"notes": ["The formation energy is relative to rhombohedral Sm, hcp Os and α-rhombohedral B.", "The relaxed crystal is itself among the listed phases, one from the Materials Project, and the Materials Project or the COD lists a sample in its space group.", "No lower state came from starting with parallel spins."]}, "run_times": {"relaxation_and_ground_state": ["The learned potential PET-OMat, first guess at the structure, which DFT may not use (10 atoms): 7 s on 4 vCPUs (Intel Xeon).", "Our DFT code, r²SCAN single point, 5 runs (10 atoms): from 10 s (256 k-points, light settings) to 21 s (576 k-points) on 4 vCPUs (AMD EPYC), summing to 79 s.", "Our DFT code, r²SCAN relaxation (10 atoms, 256 k-points, 5 steps): 9 s on 16 vCPUs (AMD EPYC).", "Our DFT code, r²SCAN single point with band energies (10 atoms, 7×7×7 k-mesh, bands at 254 k-points): 10 s on 16 vCPUs (AMD EPYC)."]}}